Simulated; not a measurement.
{"formula": "Cu4InP10", "space_group": "R3m", "property": "Bader charges", "method": {"name": "r²SCAN, with Bader's analysis of the density", "program": "our DFT code", "known_error": "In our tests on over 100 crystals, our DFT code's and VASP's mean charges of an element differed by 0.01 e in the median, and by about 0.3 e at most, in perchlorates, where our DFT code's match a calculation with all the electrons."}, "notes": ["Sites are numbered by element in the order of the structure's list, and are given only where an element's atoms differ by 0.05 e or more.", "A Bader charge is not an oxidation state: in a salt it's usually smaller, and in an alloy it also counts how the atoms share the space.", "Our own script averages the atoms' charges, and gives any maximum of the density on a bond between two like atoms of a non-metal or metalloid to those atoms.", "Electrons between the atoms, as in an electride, count as an atom's unless the density has a maximum there."], "structure": {"cell": {"a": 7.285, "c": 17.74}, "sites": [["Cu", "3a", 0, 0, 0], ["Cu", "9b", 0.1711, 0.8289, 0.4598], ["In", "3a", 0, 0, 0.5719], ["P", "3a", 0, 0, 0.1272], ["P", "9b", 0.1629, 0.8371, 0.3336], ["P", "9b", 0.1705, 0.8295, 0.8354], ["P", "9b", 0.1698, 0.8302, 0.9587]], "relaxed_in": "r²SCAN", "starting_structure": "a calculated one, made by putting other elements into a structure from the Materials Project or the Crystallography Open Database and relaxing it with the learned potential PET-OMat"}, "values": {"mean_charges_e": {"Cu": 0.24, "In": 0.69, "P": -0.17}, "charges_of_unlike_sites_e": {"Cu1": 0.29, "Cu2": 0.22, "P1": -0.09, "P2": -0.24, "P3": -0.18, "P4": -0.1}, "mean_basin_volumes_Å3": {"Cu": 15.5, "In": 22.1, "P": 18.8}}, "ground_state": {"method": "r²SCAN", "program": "our DFT code", "energy_above_hull_meV_per_atom": 31, "magnetic_order": "none"}, "notes_on_the_results": {"notes": ["The remaining notes are on the crystal's structure and ground state.", "The ground state's Fermi level lies about 0.4 eV below a gap of about 1.0 eV, with 1 hole between them for every 15 atoms."]}, "run_times": {"this_property": ["Our DFT code, r²SCAN single point with Bader charges (15 atoms, 7×7×7 k-mesh): 49 s on 4 vCPUs (AMD EPYC)."]}}